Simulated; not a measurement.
{"formula": "Cu2O(PO4)", "space_group": "Pnnm", "property": "a calculation that gave no result", "of": {"calculation": "the dielectric response"}, "method": {"name": "the dielectric response, for the crystal as relaxed in r²SCAN", "program": "dft"}, "notes": ["Perturbation theory here doesn't take r²SCAN with spin. So this calculation moves atoms for the vibrations and the Born charges, and takes the electronic permittivity from HSE06, or failing that from PBEsol. It also repeats the whole in PBEsol, for comparison. But where the gap on the k-mesh is under 0.3 eV, it first relaxes the crystal again, with a U or in PBEsol, and in PBEsol perturbation theory gives everything.", "The remaining notes are on the crystal's structure and ground state.", "r²SCAN can choose the wrong magnetic order, or give one to a crystal that really has none."], "caution": "The crystal's structure or ground state is in some doubt; see the notes after the results.", "structure": {"cell": {"a": 7.959, "b": 8.49, "c": 5.682}, "sites": [["Cu", "4e", 0, 0, 0.246], ["Cu", "4g", 0.3485, 0.1118, 0], ["P", "4g", 0.2732, 0.7482, 0], ["O", "4g", 0.1198, 0.0827, 0], ["O", "4g", 0.3705, 0.5852, 0], ["O", "4g", 0.4075, 0.8816, 0], ["O", "8h", 0.1686, 0.7578, 0.2226]], "relaxed_in": "r²SCAN", "starting_structure": "a calculated one from the Alexandria database"}, "ground_state": {"method": "r²SCAN", "program": "dft", "energy_above_hull_meV_per_atom": 38, "magnetic_order": "antiferromagnetic"}, "notes_on_the_results": {"notes": ["In r²SCAN the gap is under 0.3 eV, so the crystal was relaxed again in PBEsol+U, with a U of 7 eV on Cu. Its cell is then 1.9% larger, and its gap on the k-mesh is 0.10 eV. This cell's response would need more memory than we allow.", "The remaining notes are on the crystal's structure and ground state.", "In its magnetic order, a distortion shifts atoms by up to 0.01 Å, which is averaged out in the structure that is given.", "Without a U, the gap in r²SCAN of a compound with moments on an open d shell can be several times too narrow."]}, "run_times": {"this_calculation": ["PBEsol+U single point, 4 runs (64 atoms, spin-polarised): from 20 s (18 k-points) to 1.7 min (64 k-points) on 16 vCPUs (Intel Xeon), summing to 3.8 min.", "PBEsol+U search for the lowest filling of the orbitals (64 atoms, 6 k-points, spin-polarised, light settings): 7.4 min on 16 vCPUs (Intel Xeon).", "PBEsol+U relaxation, 3 runs (64 atoms, spin-polarised): from 68 s (64 k-points, 2 steps) to 3.0 min (48 k-points, 7 steps) on 16 vCPUs (Intel Xeon), summing to 7.0 min.", "PBEsol+U single point with band energies, 2 runs (64 atoms, 120 k-points, spin-polarised): 2.5 min (bands at 21 k-points) and 4.3 min (bands at 87 k-points) on 16 vCPUs (Intel Xeon).", "PBEsol+U DFPT Γ-point phonons, permittivity and Born charges with their ground state, out of memory (64 atoms, 60 k-points, spin-polarised): 16 min on 16 vCPUs (Intel Xeon).", "Together these used 11 vCPU-hours."]}}